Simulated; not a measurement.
{"property": "XPS core-level shifts at a defect", "host": "wurtzite AlN", "formula": "AlN", "space_group": "P6_3mc", "defect": "C on a site of N next to a vacancy of Al", "symbol": "C_N–v_Al(-2)", "charge": -2, "series": ["Core-level shifts of the host's atoms around a guest on a site of N next to a vacancy of Al in wurtzite AlN"], "method": "Every value is calculated by DFT, and not measured, in the plane-wave PAW program VASP 6.6.1. The cell has 160 sites, on a lattice from r²SCAN in our DFT code, with one mean-value k-point, a cutoff of 410 eV and the PAW files Al_GW, C and N. The start is the lowest state of this charge in an earlier search of many sites, shapes and spins, in r²SCAN and HSE06. Its relaxation is in the meta-GGA r²SCAN, as a closed shell. That state's bonds, charges and core levels are used to choose at most three atoms, within 5.5 Å of the defect. On that structure, r²SCAN, the screened hybrid HSE06 and the GGA PBEsol give each one's binding energy as the difference of two total energies (ΔSCF), without and with a whole core hole. Its electron leaves the cell, the valence electrons relax, and the atoms and the other core electrons are held. The hole has no spin, and there is no spin–orbit coupling. Such an energy holds a constant of the PAW file, so only its shift is given, from a reference in the same supercell. Our own code aligns each cell with the perfect one by its far atoms' core levels, and takes out the potential of a charged defect's images, as Kumagai and Oba's point charges (Phys. Rev. B 89, 195205) in the crystal's calculated static permittivity. Bader charges are from critic2, with the smooth valence density summed in the whole density's basins, so they can differ from all-electron ones. The warm-ups start from neutral atoms' density, which in a charged cell draws a harmless warning from VASP's mixer (BRMIX).", "definitions": "A positive shift is to a higher binding energy. It's that between two peaks of one sample, with one Fermi level, in the limit of few defects. A defect that moves the Fermi level also moves all the peaks together, which isn't counted. A charged defect's own potential is counted, with no screening by free carriers or by a nearby defect of the other sign. The initial-state part is from the Kohn–Sham core level in the ground state, and the screening part is the rest, which is negative where the electrons screen the hole better than at the reference. The final state is the one that an SCF with a closed shell reached, and there are no satellites, widths or intensities. Few atoms lie beside a dilute defect, so a shift doesn't show that its peak could be seen. A small v is a vacancy.", "lab_check": "This method missed its lab check, whose mark was a mean miss of 25%. On 36 shifts of a host's atom with one or two known bonds changed, r²SCAN's mean miss was 0.63 eV, or 56% of the measured shifts' mean size (59% in HSE06 and 52% in PBEsol). Of the 34 that were measured at 0.3 eV or more, it gave 33 the right sign and 1 almost no shift, but it gave the smaller shift of Si–H in silicon the wrong sign. All are lines of O, C, Si, Ge or As, so no metal's line was checked, and none was measured at a lone defect in a bulk crystal. They are of the same bond at a surface, at an interface or in a film, where its strain, screening and charge differ. Our shift was too large in 13 of the 14 where our defect was charged (mostly O–H), and too small in 15 of the 22 where it was neutral. On 6 shifts between two forms of a guest, mostly in heavily doped or implanted samples, r²SCAN's mean miss was 2.55 eV (89%), with every sign right. Most of that miss is from two shifts in SiO₂ between forms of opposite charge, which it made about 2.5 times too large.", "known_error": "In our tests in r²SCAN, a cell about twice as large moved 35 shifts at 16 charged defects by a mean 0.02 eV (1.5% of their mean size) and at most 0.08, and 12 shifts at 6 neutral ones by a mean 0.04 eV (6%) and at most 0.15, at a deep defect in silicon. A cutoff of 600 eV with harder PAW files for the light elements moved 20 shifts by a mean 0.01 eV (0.7%). Like atoms' core levels in the perfect cells differ by up to 0.04 eV, and mostly by under 0.01, so a shift of under 0.1 eV means little. Searching 61 defects again, with three times the random moves, found a lower state at 7 of their 183 stable charges (4%).", "notes": ["In our tests on a few gas molecules, the frozen core of this PAW file for Al put two Al 2p shifts a mean 0.15 eV (12%) off all-electron ΔSCF's in PySCF."], "lines": [{"line": "C 1s", "atom": "C1", "which": "the defect's own C", "neighbours_in_r²SCAN": "3 Al at 1.92 Å", "Bader_charge_in_r²SCAN_e": -1.83, "against": "the line of C_N(-1) in the same crystal", "no_value": {"r²SCAN": "With the core hole, the electrons didn't pass our tests of convergence."}}, {"line": "Al 2p", "atom": "Al3", "which": "the Al whose bonds the defect changes most, or one of several such, which is on or near a site of its own, 1.9 Å from the nearest part of the defect", "neighbours_in_r²SCAN": "3 N at 1.88 to 1.95 Å and 1 C at 1.92 Å", "Bader_charge_in_r²SCAN_e": 2.37, "against": "the line of Al in the perfect crystal", "shift_eV": {"r²SCAN": -1.3, "HSE06": -1.17, "PBEsol": -1.32}, "agreement_between_methods": "The three methods agree on the sign. They span 0.15 eV, or 12% of their mean size.", "parts_in_r²SCAN_eV": {"initial_state": -1.13, "screening": -0.17}, "alignment_and_images_included_in_r²SCAN_eV": -0.89, "reference_sites_in_r²SCAN": [{"neighbours": "4 N at 1.89 to 1.90 Å", "Bader_charge_e": 2.4}]}, {"line": "N 1s", "atom": "N7", "which": "the N whose bonds the defect changes most, or one of several such, which is on or near a site of its own, 2.1 Å from the nearest part of the defect", "neighbours_in_r²SCAN": "3 Al at 1.80 to 1.82 Å", "Bader_charge_in_r²SCAN_e": -2.27, "against": "the line of N in the perfect crystal", "shift_eV": {"r²SCAN": -2.59, "HSE06": -2.61, "PBEsol": -2.48}, "agreement_between_methods": "The three methods agree on the sign. They span 0.13 eV, or 5% of their mean size.", "parts_in_r²SCAN_eV": {"initial_state": -2.19, "screening": -0.4}, "alignment_and_images_included_in_r²SCAN_eV": -0.89, "reference_sites_in_r²SCAN": [{"neighbours": "4 Al at 1.89 to 1.90 Å", "Bader_charge_e": -2.4}]}], "structure_in_r²SCAN": {"shape": "One C lies on a 4-fold site of N, with 3 Al at 1.92 Å. A 4-fold site of Al is empty, 2.05 Å from the C.", "largest_force_eV_per_Å": 0.02, "nearest_and_most_shifted_atoms": {"columns": "atom, x, y and z (Å from the defect's middle), Bader charge (e), and initial-state shift (eV; Al 2p, C 1s and N 1s) from its own site in the perfect crystal, or for one of the defect's own atoms from its reference", "rows": ["C1 0.000 0.000 1.023 -1.83 +2.52", "Al2 -1.630 0.945 1.391 +2.37 -1.13", "Al3 1.631 0.945 1.392 +2.37 -1.13", "Al4 0.000 -1.887 1.395 +2.37 -1.13", "N5 1.715 0.995 -1.607 -2.26 -2.19", "N6 -1.715 0.997 -1.606 -2.26 -2.17", "N7 0.000 -1.993 -1.608 -2.27 -2.19", "Al8 0.000 -0.002 3.907 +2.39 -0.52", "N9 -1.564 0.904 3.340 -2.37 -0.56", "N10 1.564 0.904 3.341 -2.37 -0.56", "N11 0.000 -1.810 3.344 -2.37 -0.55", "Al12 0.000 -1.777 -3.414 +2.39 -1.18", "Al13 1.539 0.891 -3.415 +2.39 -1.18", "Al14 -1.538 0.891 -3.415 +2.39 -1.17", "N15 0.000 0.000 -4.077 -2.40 -0.98", "Al16 3.098 0.007 -1.025 +2.40 -1.33", "Al17 -3.098 0.008 -1.026 +2.40 -1.33", "Al18 1.546 -2.693 -1.023 +2.40 -1.33", "Al19 -1.546 -2.693 -1.025 +2.40 -1.32", "Al20 1.559 2.688 -1.028 +2.40 -1.31"]}, "references": {"C_N(-1)": "One C lies on a 4-fold site of N, with 4 Al at 1.89 to 1.91 Å."}, "primitive_cell_Å": ["3.1071 0.0000 0.0000", "-1.5536 2.6908 0.0000", "0.0000 0.0000 4.9789"], "supercell_matrix": [[-4, 0, 0], [1, -2, 2], [2, 5, 0]], "nearest_image_Å": 12.4}, "run_times": ["r²SCAN relaxation in VASP, with core levels and a triplet's single point, 2 runs (159 to 160 atoms): 373 to 406 s each on 16 vCPUs (AMD EPYC).", "r²SCAN relaxation of the perfect cell in VASP, with core levels (160 atoms): 205 s on 16 vCPUs (AMD EPYC).", "r²SCAN single point in VASP, and its Bader charges in critic2, 3 runs (159 to 160 atoms): 177 to 312 s each on 16 vCPUs (AMD EPYC).", "r²SCAN single points without a core hole and with each, in VASP, from a semilocal warm-up, 4 runs (159 to 160 atoms): 252 to 2,168 s each on 16 vCPUs (AMD EPYC, Intel Xeon).", "HSE06 single point without a core hole, in VASP, from a semilocal warm-up, 2 runs (159 to 160 atoms): 392 to 627 s each on 16 vCPUs (AMD EPYC, Intel Xeon).", "HSE06 single point with a core hole, in VASP, from a semilocal warm-up, 4 runs (159 to 160 atoms): 383 to 674 s each on 16 vCPUs (AMD EPYC, Intel Xeon).", "PBEsol single points without a core hole and with each, in VASP, from a semilocal warm-up, 3 runs (159 to 160 atoms): 89 to 396 s each on 16 vCPUs (AMD EPYC, Intel Xeon).", "PBEsol single point without a core hole, in VASP, from a semilocal warm-up (160 atoms): 59 s on 16 vCPUs (Intel Xeon)."]}